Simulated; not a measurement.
{"formula": "RbCaPSe4", "space_group": "P2_1/m", "property": "orbital make-up of the electronic states", "method": {"name": "r²SCAN+rVV10, with Löwdin's projections of the states", "program": "our DFT code", "known_error": "In our tests on 61 crystals, our DFT code and VASP agreed within 0.05 eV on a centre and 1 point on a share nine times in ten, but another choice of orbitals often changes a share by 10 to 60% of itself, and typically moves a centre by 0.1 eV, or by 0.3 for an early metal's d and 0.7 for a metal's p."}, "notes": ["Our DFT code projects the states on free atoms' orbitals, made orthogonal by Löwdin's method, and our own script averages over energy, so counts and shares are approximate.", "A shell's centre is the mean energy of the middle 80% of its filled states, over all its element's atoms, and its marks are the means around their 10% and 90% points. Its count includes its share of the bonds, so a formally empty shell has one too.", "Energies are from the valence-band top, and states are counted down to −17 eV. A shell may have gaps between its marks, so its centre is a mean and needn't be a level. Weight in a distant band can pull a mark far out, and the centre too.", "The shares of the highest filled and the lowest empty state are means over any states that are degenerate with them. Those within 0.3 eV can differ, since a flatter band nearby can outweigh that state.", "The empty d shell of Ca is projected on for the shares, and not for the counts.", "The d shell of Ca is wide enough to take in part of the neighbours' states, so its weight in the filled states can be too high.", "These states are calculated without spin–orbit coupling, which would split Rb 4p and Se 4p.", "The remaining notes are on the crystal's structure and ground state.", "The gap in r²SCAN+rVV10 is typically 20 to 30% too narrow, by our tests."], "caution": "Some of these results are doubtful; see the notes after them.", "values": {"filled_shells": {"Rb 4p": {"electrons_per_atom": 6.0, "centre_eV": -10.54, "lower_mark_eV": -10.6, "upper_mark_eV": -10.5}, "P 3p": {"electrons_per_atom": 3.0, "centre_eV": null, "lower_mark_eV": null, "upper_mark_eV": -4.2}, "Se 4p": {"electrons_per_atom": 4.8, "centre_eV": -1.88, "lower_mark_eV": -5.1, "upper_mark_eV": -0.5}}, "shares_within_0.3_eV_of_the_valence_band_top_percent": {"Se 4p": 95, "Ca 3d": 3, "the rest": 2}, "shares_within_0.3_eV_of_the_conduction_band_bottom_percent": {"Se 4p": 51, "Ca 3d": 8, "P 3p": 1, "the rest": 40}, "shares_of_the_highest_filled_state_percent": {"Se 4p": 99, "the rest": 1}, "shares_of_the_lowest_empty_state_percent": {"Se 4p": 51, "Ca 3d": 6, "the rest": 42}}, "structure": {"cell": {"a": 6.708, "b": 6.961, "c": 9.134, "beta": 108.33}, "sites": [["Rb", "2e", 0.2365, 0.25, 0.434], ["Ca", "2e", 0.264, 0.25, 0.9496], ["P", "2e", 0.7026, 0.25, 0.8208], ["Se", "2e", 0.8975, 0.25, 0.0645], ["Se", "2e", 0.8942, 0.25, 0.6649], ["Se", "4f", 0.4912, -0.0014, 0.7792]], "relaxed_in": "r²SCAN+rVV10", "starting_structure": "a calculated one from the Alexandria database"}, "ground_state": {"method": "r²SCAN+rVV10", "program": "our DFT code", "energy_above_hull_meV_per_atom": 0, "magnetic_order": "none"}, "notes_on_the_results": {"notes": ["Part of P 3p lies far down, among the s bands, which pull its lower mark down to −12.6 eV, and can pull its centre too, which comes out at −6.53 eV, so neither is given as a value.", "The highest energy at which Rb 4p holds most of the states is −10.46 eV, and the next band begins 1.65 eV above that.", "The rest of the states lies in shells that aren't named, such as most elements' outer s, or in no orbital, as between the atoms. At the conduction-band bottom it is so large that the named shells are a poor description. Most metals' empty p shells aren't projected on, so their neighbours' counts and shares take in part of that weight."]}, "run_times": {"this_property": ["Our DFT code, r²SCAN+rVV10 single point with density of states, 2 runs (14 atoms, 48 k-points, 504-point k-mesh for the density of states): 37 s to 1.7 min each on 16 vCPUs.", "Of these, the runs added for the analysis of the shells (methods run: r²SCAN+rVV10) used 27 vCPU-minutes.", "Of these, the runs added for the analysis of the band edges (methods run: r²SCAN+rVV10) used 9.9 vCPU-minutes.", "A calculation may also rest on runs that weren't added for it."]}}